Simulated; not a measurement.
{"formula": "SrLa5In4", "space_group": "P4/mmm", "property": "orbital make-up of the electronic states", "method": {"name": "r²SCAN, with Löwdin's projections of the states", "program": "our DFT code", "known_error": "In our tests on 61 crystals, our DFT code and VASP agreed within 0.05 eV on a centre and 1 point on a share nine times in ten, but another choice of orbitals often changes a share by 10 to 60% of itself, and typically moves a centre by 0.1 eV, or by 0.3 for an early metal's d and 0.7 for a metal's p."}, "notes": ["Our DFT code projects the states on free atoms' orbitals, made orthogonal by Löwdin's method, and our own script averages over energy, so counts and shares are approximate.", "A shell's centre is the mean energy of the middle 80% of its filled states, over all its element's atoms, and its marks are the means around their 10% and 90% points. Its count includes its share of the bonds, so a formally empty shell has one too.", "Energies are from the Fermi level, and states are counted down to −12 eV, or −17 for La 5d, In 5s and In 5p. A shell may have gaps between its marks, so its centre is a mean and needn't be a level. Weight in a distant band can pull a mark far out, and the centre too.", "Densities of states are of both spins, and are converged to about 5%, except beside narrow peaks and in dips. Those at the Fermi level are averaged over about 0.1 eV, so beside a steep edge they take in its tail.", "The rest of the states lies in shells that aren't named, such as most elements' outer s, or in no orbital, as between the atoms. Most metals' empty p shells aren't projected on, so their neighbours' counts and shares take in part of that weight.", "The empty d shell of Sr is projected on for the shares, and not for the counts.", "The d shells of Sr and La are wide enough to take in part of the neighbours' states, so their weight in the filled states and at the Fermi level can be too high.", "The f shell of La is empty in the free atom, so its count is mixed in from other states, and its weight in the filled states and at the Fermi level depends much on the projection.", "These states are calculated without spin–orbit coupling, which would split In 5p.", "The remaining notes are on the crystal's structure and ground state.", "r²SCAN can give a metal moments that are too large, or that the real one lacks, and can choose the wrong order."], "caution": "The crystal's structure or ground state is in some doubt; see the notes after the results.", "values": {"filled_shells": {"La 5d": {"electrons_per_atom": 2.2, "centre_eV": -1.48, "lower_mark_eV": -5.0, "upper_mark_eV": -0.2}, "La 4f": {"electrons_per_atom": 0.1, "centre_eV": -0.93, "lower_mark_eV": -3.1, "upper_mark_eV": -0.2}, "In 5s": {"electrons_per_atom": 1.2, "centre_eV": -5.37, "lower_mark_eV": -6.2, "upper_mark_eV": -3.6}, "In 5p": {"electrons_per_atom": 1.9, "centre_eV": -1.47, "lower_mark_eV": -3.4, "upper_mark_eV": -0.4}}, "states_at_the_fermi_level_per_eV_per_atom": 0.48, "mean_states_per_eV_per_atom_in_ranges_from_the_fermi_level": {"−1.5 to 0 eV": 0.84, "−0.3 to 0 eV": 0.85, "0 to 0.3 eV": 0.67, "0 to 1.5 eV": 1.46}, "shares_at_the_fermi_level_percent": {"La 5d": 58, "In 5p": 17, "Sr 4d": 8, "La 4f": 6, "In 5s": 3, "the rest": 8}, "states_at_the_fermi_level_per_eV_per_atom_of_its_element": {"Sr 4d": 0.38, "La 5d": 0.55, "La 4f": 0.061, "In 5s": 0.041, "In 5p": 0.2}}, "structure": {"cell": {"a": 3.932, "c": 22.467}, "sites": [["Sr", "1a", 0, 0, 0], ["La", "1d", 0.5, 0.5, 0.5], ["La", "2h", 0.5, 0.5, 0.1476], ["La", "2h", 0.5, 0.5, 0.3227], ["In", "2g", 0, 0, 0.2307], ["In", "2g", 0, 0, 0.4114]], "relaxed_in": "r²SCAN", "starting_structure": "a calculated one from the Alexandria database"}, "ground_state": {"method": "r²SCAN", "program": "our DFT code", "energy_above_hull_meV_per_atom": 90, "magnetic_order": "ferromagnetic", "kind_of_order_is_decided_in_this_method": false}, "notes_on_the_results": {"notes": ["Within 1.5 eV of the Fermi level the density of states, per eV and atom and averaged over about 0.1 eV, is highest (2.93) at the upper end of that range. Within 1.5 eV of the Fermi level it is lowest (0.48) at the Fermi level.", "The remaining notes are on the crystal's structure and ground state.", "The magnetic order is undecided, since the lowest states are too close to rank with confidence."]}, "run_times": {"this_property": ["Our DFT code, r²SCAN single point with density of states, 2 runs (10 atoms, 243 k-points, 867-point k-mesh for the density of states, spin-polarised): 41 to 95 s each on 16 vCPUs.", "Of these, the runs added for the analysis of the shells (methods run: r²SCAN) used 25 vCPU-minutes.", "Of these, the runs added for the analysis of the Fermi level (methods run: r²SCAN) used 11 vCPU-minutes.", "A calculation may also rest on runs that weren't added for it."]}}